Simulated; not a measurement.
{"formula": "KCu2Sc3Se6", "space_group": "C2/m", "property": "relaxed structure and formation energy", "method": {"name": "r²SCAN", "program": "dft", "known_error": "On compounds other than oxides and halides in our tests, it missed measured formation enthalpies by 0.06 eV per atom and volumes by 1.6% on average. Its competing phases and elements may have used any of our builds. Put on one zero, their energies agreed within 0.13 meV per atom in nine of ten, but about one magnetic run in fifty ended in another state."}, "notes": ["A learned potential took the relaxation's first steps, and DFT finished it. No distortion of lower symmetry was looked for, except any that an order of spins or orbitals brings, so the crystal may be unstable against one.", "The hull is built from a list of measured and predicted phases of these elements, in the same method. Most of those were relaxed by a learned potential and then loosely by DFT, which in a few left the potential's cell as it was.", "In our tests the cohesive energies of 22 transition metals missed by 0.4 eV per atom on average, and a compound carries its elements' errors in proportion.", "A label such as Sc1 counts that element's sites, in the structure's order.", "The formation energy is relative to bcc K, fcc Cu, hcp Sc (ferromagnetic in r²SCAN, unlike the real metal; the moments lower that metal by about 40 meV per Sc atom) and trigonal Se.", "Our list of phases has no other structure of this formula, so none was compared.", "r²SCAN puts Cu's and Ag's filled d levels too high, so such a compound's gap is typically 0.6 to 1.1 eV too narrow, and can close."], "values": {"formation_energy_eV_per_atom": -1.482, "energy_above_hull_meV_per_atom": 13, "cohesive_energy_eV_per_atom": 4.47, "band_gap_eV": 0.89, "gap_is_direct": false, "least_direct_gap_eV": 1.13, "density_g_per_cm3": 4.49, "volume_Å3_per_atom": 23.89, "magnetic_order": "none", "dimensions_of_bonding": 3, "is_polar": false, "nearest_neighbours_Å": {"Cu–Se": 2.41, "Sc–Se": 2.67, "K–Se": 3.56}, "neighbours": {"K": "10 Se (4 at 3.56, 2 at 3.94 and 4 at 4.08 Å) and 2 K at 3.88 Å", "Cu": "4 Se (1 at 2.41, 1 at 2.43 and 2 at 2.58 Å), 2 Cu at 2.49 Å and 1 Sc at 2.72 Å [CuSe₄ tetrahedron, angles 97 to 120°]", "Sc1": "6 Se (2 at 2.68 and 4 at 2.70 Å) [ScSe₆ octahedron]", "Sc2": "6 Se (1 at 2.67, 3 at 2.70 and 2 at 2.79 Å) and 1 Cu at 2.72 Å [ScSe₆ octahedron]", "Se1": "4 Sc (1 at 2.67, 1 at 2.68 and 2 at 2.70 Å) and 1 K at 3.94 Å", "Se2": "3 Cu (1 at 2.41 and 2 at 2.58 Å), 2 Sc at 2.79 Å and 2 K at 3.56 Å", "Se3": "1 Cu at 2.43 Å, 3 Sc at 2.70 Å and 2 K at 4.08 Å"}, "shortest_distances_of_other_pairs_Å": {"Sc–Sc": 3.8}, "lowest_mixture_of_other_formulas": [{"formula": "KCu3Sc2Se5", "space_group": "Cmcm", "share_of_atoms": 0.611, "formation_energy_eV_per_atom": -1.209, "structure_is_by_analogy": true}, {"formula": "Sc2Se3", "space_group": "Fddd", "share_of_atoms": 0.278, "formation_energy_eV_per_atom": -1.97, "structure_is_from": "the Materials Project"}, {"formula": "KScSe2", "space_group": "R-3m", "share_of_atoms": 0.111, "formation_energy_eV_per_atom": -1.881, "structure_is_by_analogy": true}], "energy_above_that_mixture_meV_per_atom": 13}, "structure": {"cell": {"a": 16.455, "b": 3.884, "c": 9.844, "beta": 114.31}, "sites": [["K", "2a", 0, 0, 0], ["Cu", "4i", 0.2816, 0, 0.0843], ["Sc", "2c", 0, 0, 0.5], ["Sc", "4i", 0.2827, 0, 0.3617], ["Se", "4i", 0.1427, 0, 0.4339], ["Se", "4i", 0.3014, 0, 0.8546], ["Se", "4i", 0.4262, 0, 0.2954]], "relaxed_in": "r²SCAN", "before_relaxation": {"source": "a calculated one from the Open Quantum Materials Database", "space_group": "C2/m", "cell": {"a": 16.484, "b": 3.897, "c": 9.865, "beta": 114.25}, "sites": [["K", "2a", 0, 0, 0], ["Cu", "4i", 0.281, 0, 0.0852], ["Sc", "2c", 0, 0, 0.5], ["Sc", "4i", 0.2842, 0, 0.3645], ["Se", "4i", 0.1415, 0, 0.43], ["Se", "4i", 0.3016, 0, 0.8531], ["Se", "4i", 0.4267, 0, 0.2959]]}}, "notes_on_the_results": {"notes": ["Through its 4 Se, Cu shares a face with 1 Sc, edges with 2 Cu, and corners with 2 Cu (Cu–Se–Cu 97°) and 6 Sc. Through its 6 Se, Sc1 shares edges with 6 Sc, and corners with 4 Cu and 2 Sc (Sc–Se–Sc 179°). Through its 6 Se, Sc2 shares a face with 1 Cu, edges with 6 Sc, and corners with 4 Cu and 1 Sc (Sc–Se–Sc 179°). That count leaves out K.", "No moments survive from a start with parallel spins.", "The band gap is indirect, from Γ to the zone-boundary point k = (0.5, 0.5, 0). The least direct gap lies at the zone-boundary point k = (1, 0, 0). Here k is in the reciprocal axes of the conventional cell."]}, "run_times": {"relaxation_and_ground_state": ["The learned potential PET-MAD, first guess at the structure, which DFT may not use (12 atoms): 15 s on 4 vCPUs (AMD EPYC).", "r²SCAN single point, 3 runs (12 atoms): from 21 s (36 k-points, spin-polarised) to 50 s (144 k-points) on 4 vCPUs (Intel Xeon), summing to 1.8 min.", "r²SCAN relaxation (12 atoms, 81 k-points, 5 steps): 16 s on 16 vCPUs (Intel Xeon).", "r²SCAN single point with band energies, 2 runs (12 atoms, 90 k-points): 19 s (bands at 140 k-points) and 26 s (bands at 40 k-points) on 16 vCPUs (Intel Xeon).", "r²SCAN single point with band energies (12 atoms, 90 k-points, bands at 15 k-points): 26 s on 4 vCPUs (Intel Xeon).", "Together these used 26 vCPU-minutes."]}}